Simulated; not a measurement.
{"formula": "FeRuRhGa", "space_group": "F-43m", "property": "magnetocrystalline anisotropy and orbital moments", "method": {"name": "r²SCAN with spin–orbit coupling, by second variation with a local stand-in for r²SCAN's exchange–correlation kernel in the spins' response", "program": "dft", "known_error": "We haven't tested its orbital moments against measurements."}, "notes": ["Orbital moments are means over a site's atoms, within atomic spheres, in second variation, and positive where parallel to the atom's spin.", "The finest k-mesh has 729 points, with 43 empty bands and a smearing of 0.1 eV.", "The remaining notes are on the crystal's structure and ground state.", "r²SCAN can give a metal moments that are too large, or that the real one lacks, and can choose the wrong order."], "values": {"anisotropy_constant_MJ_per_m3": null, "spin_magnetisation_T": 0.91, "orbital_moments_μB": {"spins along a": {"Fe": 0.052, "Ru": -0.006, "Rh": 0.018}}}, "structure": {"cell": {"a": 5.97}, "sites": [["Fe", "4a", 0, 0, 0], ["Ru", "4c", 0.25, 0.25, 0.25], ["Rh", "4d", 0.75, 0.75, 0.75], ["Ga", "4b", 0.5, 0.5, 0.5]], "relaxed_in": "r²SCAN", "starting_structure": "a calculated one from the Alexandria database"}, "ground_state": {"method": "r²SCAN", "program": "dft", "energy_above_hull_meV_per_atom": 0, "magnetic_order": "ferromagnetic"}, "notes_on_the_results": {"notes": ["Spin–orbit coupling is added to the collinear state by second variation. In r²SCAN the spin moments within atomic spheres are Fe 3.30, Ru 0.55, Rh 0.46 μB.", "The crystal and its order are cubic, so to second order in the coupling no direction is favoured. The fourth-order constant that is left isn't calculated. In a metal it is usually some hundredths of a MJ/m³, but can be much more where an atom has a large orbital moment."]}, "run_times": {"this_property": ["r²SCAN single point with force-theorem magnetic anisotropy (4 atoms, 9×9×9 k-mesh, spin-polarised): 22 s on 4 vCPUs (AMD EPYC)."]}}